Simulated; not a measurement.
{"formula": "Rb3ScV2O8", "space_group": "P-3m1", "property": "spin–orbit splittings at the band edges", "method": {"name": "r²SCAN with spin–orbit coupling", "program": "dft", "known_error": "In our tests on 11 semiconductors with no atom heavier than tellurium, r²SCAN's split-off energies were typically 5% under the measured ones (in Carrier and Wei, arXiv:cond-mat/0403409), while its gaps are usually too narrow, and its spin splittings have had only one test against measurement (Sakano et al., arXiv:1205.3005)."}, "notes": ["The bands, and so the gap, were made self-consistent with spin–orbit coupling, with no atom moved.", "The crystal has an inversion, which with time reversal keeps every level twofold, so no band's spins are split.", "The remaining notes are on the crystal's structure and ground state.", "In a chromate or an alkali metal's vanadate, the gap in r²SCAN can be too wide, as four were by 15 to 23% in our tests."], "structure": {"cell": {"a": 5.839, "c": 7.793}, "sites": [["Rb", "1a", 0, 0, 0], ["Rb", "2d", "1/3", "2/3", 0.2934], ["Sc", "1b", 0, 0, 0.5], ["V", "2d", "1/3", "2/3", 0.73], ["O", "2d", "1/3", "2/3", 0.9417], ["O", "6i", 0.1712, 0.8288, 0.6568]], "relaxed_in": "r²SCAN", "starting_structure": "a calculated one from the Materials Project"}, "values": {"r²SCAN_gap_without_the_coupling_eV": 3.54, "r²SCAN_gap_with_the_coupling_eV": 3.53, "valence_top_at": "M", "conduction_bottom_at": "Γ", "valence_spin_splitting_meV": 0, "valence_spin_splitting_coefficient_α_eV_Å": 0, "conduction_spin_splitting_meV": 0, "conduction_spin_splitting_coefficient_α_eV_Å": 0}, "ground_state": {"method": "r²SCAN", "program": "dft", "energy_above_hull_meV_per_atom": 0, "magnetic_order": "none"}, "notes_on_the_results": {"notes": ["Without the coupling, neither edge is a threefold level that lies clear of the other bands, so no split-off energy is given."]}, "run_times": {"this_property": ["r²SCAN+SOC single point with band energies (14 atoms, 48 k-points, with a search for the band edges over many further k-points): 5 s on 16 vCPUs (AMD EPYC)."]}}